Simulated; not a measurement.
{"formula": "LiGdSe2", "space_group": "R-3m", "property": "Bader charges", "method": {"name": "r²SCAN, with Bader's analysis of the density", "program": "our DFT code", "known_error": "In our tests on over 100 crystals, our DFT code's and VASP's mean charges of an element differed by 0.01 e in the median, and by about 0.3 e at most, in perchlorates, where our DFT code's match a calculation with all the electrons."}, "notes": ["A Bader charge is not an oxidation state: in a salt it's usually smaller, and in an alloy it also counts how the atoms share the space.", "Our own script averages the atoms' charges, and gives any maximum of the density on a bond between two like atoms of a non-metal or metalloid to those atoms.", "The remaining notes are on the crystal's structure and ground state.", "The gap in r²SCAN is typically 20 to 30% too narrow, by our tests.", "r²SCAN can choose the wrong magnetic order, or give one to a crystal that really has none."], "caution": "The crystal's structure or ground state is in some doubt; see the notes after the results.", "values": {"mean_charges_e": {"Li": 0.91, "Gd": 1.86, "Se": -1.38}, "mean_basin_volumes_Å3": {"Li": 4.2, "Gd": 17.2, "Se": 36.8}}, "structure": {"cell": {"a": 4.107, "c": 19.494}, "sites": [["Li", "3a", 0, 0, 0], ["Gd", "3b", 0, 0, 0.5], ["Se", "6c", 0, 0, 0.2511]], "relaxed_in": "r²SCAN", "starting_structure": "a calculated one from the Materials Project"}, "ground_state": {"method": "r²SCAN", "program": "our DFT code", "energy_above_hull_meV_per_atom": 0, "magnetic_order": "antiferromagnetic"}, "notes_on_the_results": {"notes": ["The remaining notes are on the crystal's structure and ground state.", "Learned potentials relaxed some other structures of this formula and put them higher, and DFT didn't calculate them, so one may still be lower."]}, "run_times": {"this_property": ["Our DFT code, r²SCAN single point with Bader charges (16 atoms, 128 k-points, spin-polarised): 42 s on 16 vCPUs (AMD EPYC)."]}}